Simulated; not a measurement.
{"title": "Co-reactant's ligand exchange, on α-cristobalite SiO₂(101) with 4.9 single silanols per nm²: first HfCl₄ binds at O–H and loses Cl as HCl; and in this step H₂O replaces the grafted group's Cl with OH, releasing HCl, helped by one H₂O from the gas, which passes the proton on", "sort": "co-reactant's ligand exchange", "process": "Steps of this sort occur in a co-reactant's half-cycle of atomic layer deposition. These molecules and this surface are one of many combinations that were calculated for comparison, and need not be a working process.", "equation": "O–HfCl₃* + H₂O + H₂O → O–HfCl₂(OH)* + HCl + H₂O", "notation": "A star marks what is bound to the surface. The atoms before a grafted atom count the surface's hydrogens that its ligands have taken, and it may be bonded to more. Energies from the gas include the helping molecule's own adsorption.", "surface": "α-cristobalite SiO₂(101) with 4.9 single silanols per nm², carrying the product of O–H* + HfCl₄ → O–HfCl₃* + HCl. Its Hf atom is bonded to one O and one OH of the face's own", "molecules": ["HfCl₄, hafnium tetrachloride", "H₂O, water", "HCl, hydrogen chloride"], "series": [{"series": "on α-cristobalite SiO₂(101) with 4.9 single silanols per nm²: first MCl₄ binds at O–H and loses Cl as HCl; and in this step H₂O replaces the grafted group's Cl with OH, releasing HCl, helped by one H₂O from the gas, which passes the proton on", "what_changes": "the central atom M", "here": "Hf"}, {"series": "on α-cristobalite SiO₂(101) with 4.9 single silanols per nm²: first HfL₄ binds at O–H and loses L as HL; and in this step H₂O replaces the grafted group's L with OH, releasing HL, helped by one H₂O from the gas, which passes the proton on", "what_changes": "the ligand L", "here": "Cl"}, {"series": "on α-cristobalite SiO₂(101) with 4.9 single silanols per nm²: first HfCl₄ binds at O–H and loses Cl as HCl; and in this step H₂O replaces the grafted group's Cl with OH, releasing HCl, with or without a helper, whose own adsorption counts in energies from the gas", "what_changes": "the helping molecule", "here": "one H₂O from the gas, which passes the proton on"}], "method": {"slab": "The slab was cut from the bulk crystal, with two sheets of tetrahedra. Its lowest layers are held at the bulk's places, and their cut bonds are capped with H. Its top was annealed with the learned potential PET-MAD-S 1.6, and r²SCAN+rVV10 then chose among several forms. The cell has r²SCAN+rVV10's own lattice constants. For this record DFT relaxed all but the 40 held atoms of the slab's 115 (HfSi₃₂H₁₅O₆₄Cl₃), in a periodic cell of 12.86 by 12.86 Å at 99° (1.63 nm²) that is 25 Å high.", "dft": "Plane-wave PAW DFT in our DFT code, with a cutoff of 540 eV (around which the plane waves fade out), the Γ point alone, Gaussian smearing of 0.01 eV and a dipole correction. Each gas is one molecule in a box, at the same cutoff. Structures were converged on r²SCAN+rVV10's own forces, to 0.03 eV/Å unless a doubt says otherwise, by our optimiser, in which a learned potential only chooses the next point. Each energy is then a single point with a search for lower electronic states, magnetic ones included. The values in HSE06-D3(BJ), rev-vdW-DF2, RPBE and ωB97M-V are such single points on r²SCAN+rVV10's structures, and not those methods' own minima or saddles. RPBE has no dispersion term, so can put a state that dispersion binds, as it does a large adsorbed molecule, far too high.", "search": "Paths were searched with the potential PET-MAD (PET-MAD-S 1.6, learned from r²SCAN without spin), with D3(BJ) added. From 3 choices of reacting atoms it relaxed 224 poses with the bonds half made, tried to climb from 33 of them to saddles, and drove the bonds from 20 other starts, and found 20 paths, repeats included. A second learned potential made 167 further searches for saddles and relaxed 200 poses of the adsorbed gas. The path that is given began as the second potential's proposal. 5 of the lowest paths were then tried in DFT. The record gives one that runs downhill from the gas if there is one, and otherwise the lowest, preferring those without side reactions. Each saddle has a negative curvature in DFT, and was followed down on both sides. A lower path, or another reaction altogether, may exist. Any barrier between the gas and the path's start wasn't searched for in DFT.", "zero_point_terms": "They are harmonic, from the vibrations of 13 atoms at and around the reacting bonds, with all the others held. Each is for r²SCAN+rVV10's own states, and needn't suit a method whose value is between others.", "warnings": "The optimiser's points go through the program's interface for dynamics, which can warn of a trajectory's energy whenever the search jumps to an unrelated structure. A real change of electronic state at a given structure shows against its single point, and is then listed as a doubt."}, "known_errors": ["This sort of step missed our check against measurements. Against 4 measured apparent activation energies, of silanes with silica's OH and of water with Al–CH₃, with zero-point terms added, r²SCAN+rVV10 was off by 0.27 eV on average (31% of their mean size), and too low in 2. On the same structures the error was 0.26 eV (30%) in HSE06-D3(BJ), 0.28 eV (33%) in rev-vdW-DF2, 0.48 eV (56%) in RPBE. Of 5 differences over 0.3 eV between those cases, r²SCAN+rVV10 had the right sign in 3, and was off by 0.45 eV (55%) on average. One reference was measured in supercritical CO₂, and one is our slope through two measured rates. No barrier of a metal precursor, or on a nitride, was checked. As a rough test of energies, one molecule's ligand exchanges in r²SCAN+rVV10 released this share of a whole cycle's measured heat, which includes the film's condensation: 72% for Al₂O₃.", "In 97 random steps of this kind, searched with one potential, a second search with twice the tries found a path more than 0.1 eV lower, or one with no barrier, in 16, where barriers averaged 0.9 eV. Three slower ones hadn't ended, and neither search can find a mechanism that wasn't among its routes.", "On our structures, mostly of non-metals, VASP's single points repeated 133 of r²SCAN+rVV10's barriers to 0.008 eV on average (1% of their mean size), and 159 reaction energies to 0.012 eV (1%). A finer k-mesh moved such values by under 0.01 eV on average (under 1%), and by 0.17 eV at most.", "Energies are electronic ones, extrapolated to no smearing, with no zero-point, thermal or entropy terms and no spin–orbit coupling. They hold for this slab and coverage, and the slab's size wasn't varied for this case."], "doubts": ["Some of these results are doubtful; see the notes after them."], "reacting_bonds": {"site_and_mechanism": "at the grafted Hf, with H₂O passing the proton on", "bonds_to_form": ["H117–O119", "H120–Cl114", "Hf112–O116"], "bonds_to_break": ["O119–H120", "O116–H117"], "bonds_free_to_break_or_stay": ["Hf112–Cl114"]}, "outcome": "One saddle was found on the path. The path's largest rise is from the adsorbed complex to the products apart.", "values": [{"quantity": "barrier", "definition": "The energy of the saddle less that of the adsorbed complex. The path itself starts 0.38 eV above the latter, and no barrier between those two was calculated.", "eV": {"r²SCAN+rVV10": 1.37, "HSE06-D3(BJ)": 1.38, "rev-vdW-DF2": 1.25, "RPBE": 1.05, "ωB97M-V": 1.51}, "agreement": "The slab's 4 methods with dispersion span 0.26 eV, or 19% of r²SCAN+rVV10's value.", "zero_point_term_to_add_eV": {"r²SCAN+rVV10": -0.14}}, {"quantity": "saddle's energy from the gas", "definition": "The energy of the saddle less that of the reactants apart. It's negative where the saddle lies below the gas's level.", "eV": {"r²SCAN+rVV10": -0.56, "HSE06-D3(BJ)": -0.4, "rev-vdW-DF2": -0.47, "RPBE": 0.19, "ωB97M-V": -0.31}, "agreement": "The slab's 4 methods with dispersion agree on the sign, and span 0.25 eV, or 45% of r²SCAN+rVV10's value. RPBE, without dispersion, has the opposite sign to r²SCAN+rVV10.", "zero_point_term_to_add_eV": {"r²SCAN+rVV10": 0.1}}, {"quantity": "reverse barrier", "definition": "The energy of the saddle less that of the path's end.", "eV": {"r²SCAN+rVV10": 0.08, "HSE06-D3(BJ)": 0.13, "rev-vdW-DF2": 0.11, "RPBE": 0.24, "ωB97M-V": 0.12}, "agreement": "The slab's 4 methods with dispersion span 0.05 eV.", "zero_point_term_to_add_eV": {"r²SCAN+rVV10": 0.03}}, {"quantity": "largest rise", "definition": "Each method's own largest rise from one state to a later one, between the reactants and the products, among the states that it calculated. In r²SCAN+rVV10 it's from the adsorbed complex to the products apart.", "eV": {"r²SCAN+rVV10": 2.16, "HSE06-D3(BJ)": 2.07, "rev-vdW-DF2": 1.93, "RPBE": 1.09, "ωB97M-V": 2.06}, "agreement": "The slab's 4 methods with dispersion span 0.23 eV, or 11% of r²SCAN+rVV10's value.", "zero_point_term_to_add_eV": {"r²SCAN+rVV10": -0.3}}, {"quantity": "adsorption energy", "definition": "The energy of the adsorbed complex less that of the reactants apart. It's negative where the gas binds, before it reacts. Only places near the reacting sites were searched.", "eV": {"r²SCAN+rVV10": -1.93, "HSE06-D3(BJ)": -1.77, "rev-vdW-DF2": -1.72, "RPBE": -0.86, "ωB97M-V": -1.82}, "agreement": "The slab's 4 methods with dispersion agree on the sign, and span 0.21 eV, or 11% of r²SCAN+rVV10's value. RPBE, without dispersion, has the same sign as r²SCAN+rVV10.", "zero_point_term_to_add_eV": {"r²SCAN+rVV10": 0.24}}, {"quantity": "reaction energy", "definition": "The energy of the products apart less that of the reactants apart. It's negative where the step releases energy. The surface after was relaxed from this path's end, and may not be in its lowest form.", "eV": {"r²SCAN+rVV10": 0.23, "HSE06-D3(BJ)": 0.3, "rev-vdW-DF2": 0.21, "RPBE": 0.23, "ωB97M-V": 0.24}, "agreement": "The slab's 4 methods with dispersion agree on the sign, and span 0.09 eV, or 39% of r²SCAN+rVV10's value. RPBE, without dispersion, has the same sign as r²SCAN+rVV10.", "zero_point_term_to_add_eV": {"r²SCAN+rVV10": -0.06}}, {"quantity": "reaction energy before anything leaves", "definition": "The energy of the path's end less that of the reactants apart.", "eV": {"r²SCAN+rVV10": -0.64, "HSE06-D3(BJ)": -0.52, "rev-vdW-DF2": -0.58, "RPBE": -0.05, "ωB97M-V": -0.43}, "agreement": "The slab's 4 methods with dispersion agree on the sign, and span 0.21 eV, or 33% of r²SCAN+rVV10's value. RPBE, without dispersion, has the same sign as r²SCAN+rVV10.", "zero_point_term_to_add_eV": {"r²SCAN+rVV10": 0.07}}, {"quantity": "desorption energy of what leaves", "definition": "The energy of the products apart less that of the path's end. It includes the surface's relaxation afterwards, and no barrier to it was searched for.", "eV": {"r²SCAN+rVV10": 0.87, "HSE06-D3(BJ)": 0.82, "rev-vdW-DF2": 0.79, "RPBE": 0.28, "ωB97M-V": 0.67}, "agreement": "The slab's 4 methods with dispersion agree on the sign, and span 0.20 eV, or 23% of r²SCAN+rVV10's value. RPBE, without dispersion, has the same sign as r²SCAN+rVV10.", "zero_point_term_to_add_eV": {"r²SCAN+rVV10": -0.13}}], "rate_constants": {"about": "log₁₀ of rates in s⁻¹ over one saddle at one site, by harmonic transition-state theory. Each takes its method's energies, and r²SCAN+rVV10's quantum vibrations of the atoms that the zero-point terms cover, with those under 50 cm⁻¹ raised to that. The spread is that of the methods with dispersion. It isn't the whole error, since tunnelling, other paths, anharmonic motion and the other atoms' entropy are left out. None is given where a barrier is too low for the theory, or from a molecule that the method binds by under 3kT. They haven't been checked against measurements, and aren't rates of growth or etching.", "tables": [{"of": "From the adsorbed complex over the saddle. The molecule can desorb instead, so this doesn't rank gases by how readily they react. The products lie above this saddle, so the whole step can be far slower.", "rates": [{"celsius": 100, "log10_per_second": {"r²SCAN+rVV10": -3.7, "HSE06-D3(BJ)": -3.8, "rev-vdW-DF2": -2.1, "RPBE": 0.6, "ωB97M-V": -5.6}, "spread_in_decades": 3.5}, {"celsius": 200, "log10_per_second": {"r²SCAN+rVV10": -0.2, "HSE06-D3(BJ)": -0.3, "rev-vdW-DF2": 1.1, "RPBE": 3.2, "ωB97M-V": -1.7}, "spread_in_decades": 2.8}, {"celsius": 300, "log10_per_second": {"r²SCAN+rVV10": 2.1, "HSE06-D3(BJ)": 2.0, "rev-vdW-DF2": 3.2, "RPBE": 4.9, "ωB97M-V": 0.9}, "spread_in_decades": 2.3}, {"celsius": 400, "log10_per_second": {"r²SCAN+rVV10": 3.7, "HSE06-D3(BJ)": 3.7, "rev-vdW-DF2": 4.6, "RPBE": 6.1, "ωB97M-V": 2.7}, "spread_in_decades": 1.9}]}, {"of": "Backwards from the path's end over the saddle. The molecule can desorb instead, so this doesn't rank gases by how readily they react.", "rates": [{"celsius": 100, "log10_per_second": {"r²SCAN+rVV10": 10.0, "HSE06-D3(BJ)": 9.4, "rev-vdW-DF2": 9.6, "RPBE": 7.8, "ωB97M-V": 9.5}, "spread_in_decades": 0.6}, {"celsius": 200, "log10_per_second": {"r²SCAN+rVV10": 10.3, "HSE06-D3(BJ)": 9.8, "rev-vdW-DF2": 9.9, "RPBE": 8.5, "ωB97M-V": 9.8}, "spread_in_decades": 0.5}, {"celsius": 300, "log10_per_second": {"r²SCAN+rVV10": 10.4, "HSE06-D3(BJ)": 10.0, "rev-vdW-DF2": 10.1, "RPBE": null, "ωB97M-V": 10.0}, "spread_in_decades": 0.4}, {"celsius": 400, "log10_per_second": {"r²SCAN+rVV10": 10.5, "HSE06-D3(BJ)": 10.2, "rev-vdW-DF2": 10.3, "RPBE": null, "ωB97M-V": 10.2}, "spread_in_decades": 0.3}]}]}, "notes": ["A separate search over sites and conformers found no product of this equation alone that lies more than 0.05 eV below this path's."], "states": {"about": "All of these are r²SCAN+rVV10's, unless a key names another method. An atom's number is its place in the cell, and a bonded neighbour is any atom within about 1.3 times the sum of the covalent radii, which at a saddle can be a mere contact. Energies count from the surface before the step, with any arriving gas far away. An imaginary wavenumber is from DFT's curvature along a direction that the optimiser's model gave, so its size is a lower limit. Stiff vibrations are the harmonic ones above 1300 cm⁻¹, of the atoms around the reacting bonds alone. A slab's gap and edges are those of the whole thin slab at its k-points, surface states and underside included, so they aren't the material's own. Where a molecule has no bound empty level, its LUMO is a state of its box. The dipole is the whole cell's, and is positive where its positive end is on top.", "in_order": [{"state": "the surface before the step", "is": "a minimum", "lengths_Å": {"Hf112–Cl114": 2.36}, "stiff_vibrations_per_cm": [3567], "bonded_neighbours_Å": {"Hf112": "O98 1.92, O104 2.35, Cl113 2.33, Cl114 2.36, Cl115 2.38", "Cl114": "Hf112 2.36"}, "bader_charges_e": {"Hf112": 2.55, "Cl114": -0.65}, "gap_eV": {"r²SCAN+rVV10": 5.37, "HSE06-D3(BJ)": 6.35}, "band_edges_from_the_vacuum_eV": {"r²SCAN+rVV10": {"highest_filled": -8.23, "lowest_empty": -2.86}, "HSE06-D3(BJ)": {"highest_filled": -8.85, "lowest_empty": -2.5}}, "dipole_e_Å": -0.46}, {"state": "the first arriving gas", "is": "a molecule of H₂O", "lengths_Å": {"O116–H117": 0.96}, "stiff_vibrations_per_cm": [1642, 3811, 3913], "bonded_neighbours_Å": {"O116": "H117 0.96, H118 0.96", "H117": "O116 0.96"}, "bader_charges_e": {"O116": -1.13, "H117": 0.57}, "homo_lumo_gap_eV": {"r²SCAN+rVV10": 7.22, "HSE06-D3(BJ)": 7.97}}, {"state": "the second arriving gas", "is": "a molecule of H₂O", "lengths_Å": {"O119–H120": 0.96}, "stiff_vibrations_per_cm": [1642, 3811, 3913], "bonded_neighbours_Å": {"O119": "H120 0.96, H121 0.96", "H120": "O119 0.96"}, "bader_charges_e": {"O119": -1.13, "H120": 0.57}, "homo_lumo_gap_eV": {"r²SCAN+rVV10": 7.22, "HSE06-D3(BJ)": 7.97}}, {"state": "the adsorbed complex", "is": "a minimum off the path, the lowest that was found with the gas whole, which may lie at another site", "energy_eV": -1.93, "lengths_Å": {"H117–O119": 1.89, "O119–H120": 0.98, "O116–H117": 0.98, "O116–Hf112": 2.28, "O119–H108": 1.64}, "stiff_vibrations_per_cm": [1638, 1681, 3001, 3397, 3518, 3740, 3793], "bonded_neighbours_Å": {"H108": "O104 1.00", "Hf112": "O98 1.94, O116 2.28, O104 2.36, Cl113 2.33, Cl114 2.43, Cl115 2.45", "O116": "H118 0.96, H117 0.98, Hf112 2.28", "H117": "O116 0.98", "O119": "H121 0.97, H120 0.98", "H120": "O119 0.98"}, "bader_charges_e": {"H108": 0.66, "Hf112": 2.61, "O116": -1.23, "H117": 0.65, "O119": -1.24, "H120": 0.64, "sum over the atoms from the gas": 0.07}, "gap_eV": {"r²SCAN+rVV10": 5.22, "HSE06-D3(BJ)": 6.2}, "dipole_e_Å": -0.18}, {"state": "the path's start", "is": "a minimum", "energy_eV": -1.55, "lengths_Å": {"H117–O119": 1.62, "H120–Cl114": 2.81, "Hf112–O116": 2.25, "O119–H120": 0.96, "O116–H117": 1.01, "Hf112–Cl114": 2.44}}, {"state": "the saddle", "is": "a saddle", "energy_eV": -0.56, "lengths_Å": {"H117–O119": 1.03, "H120–Cl114": 1.62, "Hf112–O116": 2.0, "O119–H120": 1.15, "O116–H117": 1.51, "Hf112–Cl114": 4.0}, "angles_deg": {"H120–O119–H117": 96, "O116–H117–O119": 164, "O119–H120–Cl114": 168, "Hf112–Cl114–H120": 71, "H117–O116–Hf112": 119, "Cl114–Hf112–O116": 58}, "imaginary_wavenumber_per_cm": 39, "stiff_vibrations_per_cm": [1359, 1575, 1695, 2644, 3353, 3737, 3841], "bonded_neighbours_Å": {"Hf112": "O98 1.94, O116 2.00, O104 2.29, Cl115 2.36, Cl113 2.36", "Cl114": "H120 1.62", "O116": "H118 0.96, Hf112 2.00", "H117": "O119 1.03", "O119": "H121 0.97, H117 1.03, H120 1.15", "H120": "O119 1.15, Cl114 1.62"}, "bader_charges_e": {"Hf112": 2.62, "Cl114": -0.68, "O116": -1.26, "H117": 0.66, "O119": -1.17, "H120": 0.57}, "gap_eV": {"r²SCAN+rVV10": 4.52, "HSE06-D3(BJ)": 5.52}, "dipole_e_Å": 0.07}, {"state": "the path's end", "is": "a minimum", "energy_eV": -0.64, "lengths_Å": {"H117–O119": 0.99, "H120–Cl114": 1.45, "Hf112–O116": 1.96, "O119–H120": 1.35, "O116–H117": 1.71, "Hf112–Cl114": 5.33}, "stiff_vibrations_per_cm": [1672, 3275, 3509, 3805, 3851], "bonded_neighbours_Å": {"Hf112": "O98 1.93, O116 1.96, O104 2.32, Cl113 2.35, Cl115 2.38", "Cl114": "H120 1.45", "O116": "H118 0.96, Hf112 1.96", "H117": "O119 0.99", "O119": "H121 0.96, H117 0.99", "H120": "Cl114 1.45"}, "bader_charges_e": {"Hf112": 2.61, "Cl114": -0.58, "O116": -1.25, "H117": 0.65, "O119": -1.17, "H120": 0.51}, "gap_eV": {"r²SCAN+rVV10": 5.22, "HSE06-D3(BJ)": 6.26}, "dipole_e_Å": -0.21}, {"state": "the surface after the step", "is": "a minimum", "lengths_Å": {"Hf112–O116": 1.98}, "stiff_vibrations_per_cm": [3570, 3843], "bonded_neighbours_Å": {"Hf112": "O98 1.92, O116 1.98, O104 2.31, Cl113 2.34, Cl115 2.40", "O116": "H118 0.96, Hf112 1.98"}, "bader_charges_e": {"Hf112": 2.61, "O116": -1.26}, "gap_eV": {"r²SCAN+rVV10": 5.66, "HSE06-D3(BJ)": 6.67}, "band_edges_from_the_vacuum_eV": {"r²SCAN+rVV10": {"highest_filled": -8.08, "lowest_empty": -2.42}, "HSE06-D3(BJ)": {"highest_filled": -8.72, "lowest_empty": -2.05}}, "dipole_e_Å": -0.24}, {"state": "the first leaving gas", "is": "a molecule of HCl", "lengths_Å": {"H120–Cl114": 1.28}, "stiff_vibrations_per_cm": [2970], "bonded_neighbours_Å": {"Cl114": "H120 1.28", "H120": "Cl114 1.28"}, "bader_charges_e": {"Cl114": -0.29, "H120": 0.29}, "homo_lumo_gap_eV": {"r²SCAN+rVV10": 7.77, "HSE06-D3(BJ)": 8.29}}, {"state": "the second leaving gas", "is": "a molecule of H₂O", "lengths_Å": {"H117–O119": 0.96}, "stiff_vibrations_per_cm": [1642, 3811, 3913], "bonded_neighbours_Å": {"H117": "O119 0.96", "O119": "H121 0.96, H117 0.96"}, "bader_charges_e": {"H117": 0.57, "O119": -1.13}, "homo_lumo_gap_eV": {"r²SCAN+rVV10": 7.22, "HSE06-D3(BJ)": 7.97}}]}, "structures": {"about": "Positions in Å of the reacting groups and the atoms that hold them, with the vacuum along +z. The slab is periodic in its plane, so two bonded atoms may be printed a cell apart. The minima and saddles are r²SCAN+rVV10's.", "the path's start": "O98 1.65 11.26 13.84; O104 4.67 11.30 14.08; Hf112 2.78 11.40 15.40; Cl113 1.09 11.66 17.05; Cl114 2.94 8.98 15.73; Cl115 3.46 13.73 15.49; O116 4.36 11.28 17.01; H117 4.06 10.75 17.81; H118 4.70 12.13 17.31; O119 3.23 9.91 18.92; H120 3.17 9.03 18.53; H121 2.35 10.29 18.78", "the saddle": "O98 1.74 11.11 13.89; O104 4.70 11.31 14.02; Hf112 2.89 11.43 15.42; Cl113 1.28 11.17 17.13; Cl114 2.56 7.45 15.44; Cl115 3.44 13.71 15.70; O116 4.17 10.27 16.44; H117 3.62 9.30 17.45; H118 5.08 10.08 16.21; O119 3.11 8.54 17.91; H120 2.84 7.97 16.95; H121 2.29 8.94 18.22", "the path's end": "O98 1.68 11.18 13.82; O104 4.69 11.36 14.07; Hf112 2.77 11.54 15.37; Cl113 1.02 11.53 16.95; Cl114 3.32 6.23 15.43; Cl115 3.58 13.74 15.71; O116 3.62 9.96 16.17; H117 2.59 8.82 16.93; H118 4.53 9.65 16.20; O119 2.08 8.01 17.18; H120 2.60 7.10 16.33; H121 1.15 8.21 16.99"}, "notes_on_the_results": {"doubts": ["At the saddle none of the step's own bonds is clearly forming or breaking: each is either well beyond a bond's length or little changed by the unstable mode, in which Cl114 moves most. So it's either a very loose saddle or that of another motion on the way, such as a group's turning. Values that rest on it are this path's, and a better path may lie lower."]}, "run_times": ["search for the lowest product with the learned potential PET-MAD and D3(BJ), 2 runs (117 to 121 atoms): 392 to 749 s each on 16 vCPUs (AMD EPYC).", "first guesses at the step's saddles with the learned potential PET-MAD and D3(BJ), 2 runs (117 to 121 atoms): 263 to 359 s each on 16 vCPUs (AMD EPYC, Intel Xeon).", "relaxations with a learned potential, and not DFT, 3 runs (115 to 121 atoms): 25 to 51 s each on one shared H100.", "checks of the proposed structures with the learned potential PET-MAD and D3(BJ), 3 runs (117 to 121 atoms): 31 to 458 s each on 8 vCPUs (AMD EPYC, Intel Xeon).", "r²SCAN+rVV10 relaxation in our DFT code, with the learned potential PET-MAD choosing the steps, 15 runs (112 to 121 atoms): 25 to 171 s each on 16 vCPUs (AMD EPYC, Intel Xeon).", "r²SCAN+rVV10 single point in our DFT code, with a search for lower electronic states, 18 runs (112 to 121 atoms): 40 to 186 s each on 16 vCPUs (AMD EPYC, Intel Xeon).", "r²SCAN+rVV10 relaxation of a molecule in our DFT code, with the learned potential PET-MAD choosing the steps, 4 runs (2 to 5 atoms): 12 to 36 s each on 8 vCPUs (AMD EPYC).", "r²SCAN+rVV10 single point of a molecule in our DFT code, with a search for lower electronic states, 4 runs (2 to 5 atoms): 15 to 31 s each on 8 vCPUs (AMD EPYC).", "search for the step's paths with the learned potential PET-MAD and D3(BJ) (121 atoms): 3,778 s on 16 vCPUs (Intel Xeon).", "searches for saddles and their ends with a learned potential, and not DFT, 3 runs (121 atoms): 57 to 202 s each on one shared H100.", "turning groups about their bonds, with no energies: 3 s on 4 vCPUs (AMD EPYC).", "r²SCAN+rVV10 search for saddles and their ends in our DFT code, with the learned potential PET-MAD choosing the steps (121 atoms): 5,323 s on 16 vCPUs (AMD EPYC).", "rev-vdW-DF2 single point of a molecule in our DFT code, with a search for lower electronic states, 3 runs (2 to 3 atoms): 11 to 13 s each on 8 vCPUs (AMD EPYC).", "RPBE single point of a molecule in our DFT code, with a search for lower electronic states, 3 runs (2 to 3 atoms): 6 to 8 s each on 8 vCPUs (AMD EPYC).", "HSE06-D3(BJ) single point of a molecule in our DFT code, with a search for lower electronic states, 3 runs (2 to 3 atoms): 12 to 13 s each on 8 vCPUs (AMD EPYC, Intel Xeon).", "ωB97M-V single point of a molecule in our DFT code, with a search for lower electronic states, 3 runs (2 to 3 atoms): 34 to 48 s each on 8 vCPUs (AMD EPYC).", "rev-vdW-DF2 single point in our DFT code, with a search for lower electronic states (115 atoms): 59 s on 16 vCPUs (Intel Xeon).", "RPBE single point in our DFT code, with a search for lower electronic states (115 atoms): 58 s on 16 vCPUs (Intel Xeon).", "HSE06-D3(BJ) single point in our DFT code, with a search for lower electronic states (115 atoms): 14 s on one H200.", "ωB97M-V single point in our DFT code, with a search for lower electronic states (115 atoms): 35 s on one H200.", "rev-vdW-DF2 single points on 4 structures in our DFT code, with a search for lower electronic states (121 atoms): 183 s on 16 vCPUs (AMD EPYC).", "RPBE single points on 4 structures in our DFT code, with a search for lower electronic states (121 atoms): 139 s on 16 vCPUs (AMD EPYC).", "HSE06-D3(BJ) single points on 4 structures in our DFT code, with a search for lower electronic states (121 atoms): 64 s on one H200.", "ωB97M-V single points on 4 structures in our DFT code, with a search for lower electronic states (121 atoms): 145 s on one H200.", "r²SCAN+rVV10 force constants by finite differences in our DFT code, 5 runs (115 to 121 atoms): 361 to 1,513 s each on 16 vCPUs (AMD EPYC, Intel Xeon).", "r²SCAN+rVV10 force constants by finite differences in our DFT code, 3 runs (2 to 3 atoms): 25 to 53 s each on 8 vCPUs (AMD EPYC, Intel Xeon)."]}